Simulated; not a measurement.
{"formula": "TlNiBr3", "space_group": "Pnma", "property": "orbital make-up of the electronic states", "method": {"name": "r²SCAN+U+rVV10 (U = 2.4 eV on Ni), with Löwdin's projections of the states", "program": "our DFT code", "known_error": "In our tests on eleven compounds of Cr to Ni, VASP's U, which acts on other orbitals than our DFT code's, gave the d states 1 to 9 points more of the valence edge, in one made the lowest empty state another band's, and moved the d states' centre up by up to 0.4 eV and the anion's p down by up to 0.6 in the five where those were compared, while another choice of orbitals often changes a share by 10 to 60% of itself."}, "notes": ["Our DFT code projects the states on free atoms' orbitals, made orthogonal by Löwdin's method, and our own script averages over energy, so counts and shares are approximate.", "A shell's centre is the mean energy of the middle 80% of its filled states, over all its element's atoms, and its marks are the means around their 10% and 90% points. Its count includes its share of the bonds, so a formally empty shell has one too.", "Energies are from the valence-band top, and states are counted down to −12 eV, or −17 for Tl 6s, Tl 6p and Br 4p. A shell may have gaps between its marks, so its centre is a mean and needn't be a level. Weight in a distant band can pull a mark far out, and the centre too.", "The U lowers the filled states of the shell that it acts on and raises the empty ones, so these figures depend on its size.", "The shares of the highest filled and the lowest empty state are means over any states that are degenerate with them. Those within 0.3 eV can differ, since a flatter band nearby can outweigh that state.", "The rest of the states lies in shells that aren't named, such as most elements' outer s, or in no orbital, as between the atoms. Most metals' empty p shells aren't projected on, so their neighbours' counts and shares take in part of that weight.", "These states are calculated without spin–orbit coupling, which would split Br 4p and Tl 6p.", "The remaining notes are on the crystal's structure and ground state.", "In our tests on five chlorides and bromides, the gap in r²SCAN with a U was up to 1.5 eV too narrow.", "r²SCAN+U+rVV10 can choose the wrong magnetic order, or give one to a crystal that really has none."], "structure": {"cell": {"a": 9.172, "b": 3.814, "c": 15.07}, "sites": [["Tl", "4c", 0.0586, 0.25, 0.1732], ["Ni", "4c", 0.3451, 0.25, 0.9468], ["Br", "4c", 0.2284, 0.25, 0.7963], ["Br", "4c", 0.3205, 0.25, 0.5008], ["Br", "4c", 0.4762, 0.25, 0.0986]], "relaxed_in": "r²SCAN+U+rVV10 (U = 2.4 eV on Ni)", "starting_structure": "a calculated one from the Open Quantum Materials Database"}, "values": {"filled_shells": {"Tl 6s": {"electrons_per_atom": 1.9, "centre_eV": -3.74, "lower_mark_eV": -5.5, "upper_mark_eV": -0.7}, "Tl 6p": {"electrons_per_atom": 0.9, "centre_eV": null, "lower_mark_eV": null, "upper_mark_eV": -1.4}, "Ni 3d": {"electrons_per_atom": 8.3, "centre_eV": -4.08, "lower_mark_eV": -5.8, "upper_mark_eV": -2.3}, "Br 4p": {"electrons_per_atom": 5.4, "centre_eV": -2.42, "lower_mark_eV": -4.8, "upper_mark_eV": -0.9}}, "shares_within_0.3_eV_of_the_valence_band_top_percent": {"Br 4p": 70, "Tl 6s": 26, "Ni 3d": 2, "Tl 6p": 1, "the rest": 1}, "shares_within_0.3_eV_of_the_conduction_band_bottom_percent": {"Ni 3d": 78, "Br 4p": 17, "Tl 6p": 3, "the rest": 2}, "shares_of_the_highest_filled_state_percent": {"Br 4p": 71, "Tl 6s": 25, "Ni 3d": 2, "Tl 6p": 1, "the rest": 1}, "shares_of_the_lowest_empty_state_percent": {"Ni 3d": 80, "Br 4p": 13, "Tl 6p": 3, "the rest": 3}}, "ground_state": {"method": "r²SCAN+U+rVV10", "program": "our DFT code", "energy_above_hull_meV_per_atom": 3, "magnetic_order": "antiferromagnetic"}, "notes_on_the_results": {"notes": ["Part of Tl 6p lies far down, among the s bands, which pull its lower mark down to −14.7 eV, and can pull its centre too, which comes out at −5.03 eV, so neither is given as a value."]}, "run_times": {"this_property": ["Our DFT code, r²SCAN+U+rVV10 single point with density of states (40 atoms, 63 k-points, 180-point k-mesh for the density of states, spin-polarised): 22 min on 16 vCPUs (Intel Xeon)."]}}